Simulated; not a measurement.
{"formula": "HfTaAs", "space_group": "Pnma", "property": "relaxed structure and formation energy", "method": {"name": "r²SCAN", "program": "dft", "known_error": "On compounds other than oxides and halides in our tests, it missed measured formation enthalpies by 0.06 eV per atom and volumes by 1.6% on average. Its competing phases and elements may have used any of our builds. Put on one zero, their energies agreed within 0.13 meV per atom in nine of ten, but about one magnetic run in fifty ended in another state."}, "notes": ["A learned potential took the relaxation's first steps, and DFT finished it. No distortion of lower symmetry was looked for, except any that an order of spins or orbitals brings, so the crystal may be unstable against one.", "The values with spin–orbit coupling rest on a further run, with no atom moved. All the others leave it out.", "The hull is built from a list of measured and predicted phases of these elements, in the same method. Most of those were relaxed by a learned potential and then loosely by DFT, which in a few left the potential's cell as it was.", "In our tests the cohesive energies of 22 transition metals missed by 0.4 eV per atom on average, and a compound carries its elements' errors in proportion.", "The states at the Fermi level are averaged over about 0.1 eV.", "Our list of phases has no other structure of this formula, so none was compared."], "values": {"formation_energy_eV_per_atom": -0.795, "energy_above_hull_meV_per_atom": 0, "cohesive_energy_eV_per_atom": 6.52, "band_gap_eV": 0.0, "states_at_fermi_level_per_eV_per_atom": 0.46, "unenhanced_sommerfeld_coefficient_mJ_per_K2_per_mol_of_atoms": 1.07, "density_g_per_cm3": 13.51, "volume_Å3_per_atom": 17.79, "magnetic_order": "none", "formation_energy_with_spin_orbit_eV_per_atom": -0.803, "band_gap_with_spin_orbit_eV": 0.0, "states_at_fermi_level_with_spin_orbit_per_eV_per_atom": 0.41, "dimensions_of_bonding": 3, "is_polar": false, "nearest_neighbours_Å": {"Ta–As": 2.6, "Hf–As": 2.75}, "neighbours": {"Hf": "5 As (2 at 2.75, 2 at 2.80 and 1 at 3.06 Å), 6 Ta at 3.03 to 3.43 Å and 6 Hf (2 at 3.37, 2 at 3.57 and 2 at 3.80 Å)", "Ta": "4 As (2 at 2.60, 1 at 2.65 and 1 at 2.76 Å), 4 Ta (2 at 2.82 and 2 at 3.57 Å) and 6 Hf at 3.03 to 3.43 Å", "As": "4 Ta (2 at 2.60, 1 at 2.65 and 1 at 2.76 Å) and 5 Hf (2 at 2.75, 2 at 2.80 and 1 at 3.06 Å)"}, "lowest_mixture_of_other_formulas": [{"formula": "HfAs", "space_group": "P6_3/mmc", "share_of_atoms": 0.667, "formation_energy_eV_per_atom": -1.151, "structure_is_from": "the Materials Project"}, {"formula": "Ta", "space_group": "P-42_1m", "share_of_atoms": 0.333, "formation_energy_eV_per_atom": -0.01, "lies_below_the_elements_reference": true, "structure_is_from": "the Materials Project"}], "energy_above_that_mixture_meV_per_atom": -24}, "structure": {"cell": {"a": 7.027, "b": 3.569, "c": 8.513}, "sites": [["Hf", "4c", 0.0379, 0.25, 0.165], ["Ta", "4c", 0.1378, 0.25, 0.5599], ["As", "4c", 0.2585, 0.25, 0.8546]], "relaxed_in": "r²SCAN", "before_relaxation": {"source": "a calculated one from the Open Quantum Materials Database", "space_group": "Pnma", "cell": {"a": 7.069, "b": 3.579, "c": 8.538}, "sites": [["Hf", "4c", 0.0374, 0.25, 0.1648], ["Ta", "4c", 0.1374, 0.25, 0.5603], ["As", "4c", 0.2584, 0.25, 0.8547]]}}, "notes_on_the_results": {"notes": ["Through its 5 As, Hf shares edges with 6 Hf and 6 Ta, and corners with 8 Hf (Hf–As–Hf 139 to 140°) and 8 Ta. Through its 4 As, Ta shares edges with 6 Hf and 2 Ta, and corners with 8 Hf and 8 Ta (Ta–As–Ta 87 to 137°).", "The formation energy is relative to hcp Hf, bcc Ta and black As (not its usual form).", "The relaxed crystal is itself among the listed phases, one from OQMD.", "No lower state came from starting with parallel spins."]}, "run_times": {"relaxation_and_ground_state": ["The learned potential PET-MAD, first guess at the structure, which DFT may not use (12 atoms): 10 s on 4 vCPUs (Intel Xeon).", "r²SCAN single point, 5 runs (12 atoms): from 14 s (168 k-points, light settings) to 37 s (400 k-points) on 4 vCPUs (Intel Xeon), summing to 2.2 min.", "r²SCAN relaxation (12 atoms, 200 k-points, 6 steps): 22 s on 4 vCPUs (AMD EPYC 9R45).", "r²SCAN single point with band energies (12 atoms, 216 k-points, bands at 210 k-points): 36 s on 4 vCPUs (AMD EPYC 9R45).", "r²SCAN single point with density of states (12 atoms, 108 k-points, 864-point k-mesh for the density of states): 65 s on 4 vCPUs (Intel Xeon Platinum 8259CL).", "r²SCAN+SOC single point with density of states (12 atoms, 108 k-points, 864-point k-mesh for the density of states): 4 s on one H100 GPU.", "Together these used 18 vCPU-minutes and 4 s of an H100."]}}